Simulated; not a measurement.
{"formula": "Mg3Pt3In2", "space_group": "P6_3/mcm", "property": "relaxed structure and formation energy", "method": {"name": "r²SCAN", "program": "our DFT code", "known_error": "On alloys and other crystals with few anions or none in our tests, it missed measured formation enthalpies by 0.05 eV per atom and volumes by 1.5% on average. Its competing phases and elements may have used any of our builds. Put on one zero, their energies agreed within 0.13 meV per atom in nine of ten, but about one magnetic run in fifty ended in another state."}, "notes": ["A learned potential took the relaxation's first steps, and DFT finished it. No distortion of lower symmetry was looked for, except any that an order of spins or orbitals brings, so the crystal may be unstable against one.", "The values with spin–orbit coupling rest on a further run, with no atom moved. All the others leave it out. In our tests on six compounds, our DFT code and VASP differed by 0.01 eV per atom on average in the coupling's effect on the formation energy.", "The hull is built from a list of measured and predicted phases of these elements, in the same method. Most of those were relaxed by a learned potential and then loosely by DFT, which in a few left the potential's cell as it was.", "In our tests the cohesive energies of 22 transition metals missed by 0.4 eV per atom on average, and a compound carries its elements' errors in proportion.", "The states at the Fermi level are averaged over about 0.1 eV.", "The formation energy is relative to hcp Mg, fcc Pt and tetragonal In.", "Our list of phases has no other structure of this formula, so none was compared."], "structure": {"cell": {"a": 7.859, "c": 5.62}, "sites": [["Mg", "6g", 0.2572, 0, 0.25], ["Pt", "6g", 0.6155, 0, 0.25], ["In", "4d", "1/3", "2/3", 0]], "relaxed_in": "r²SCAN", "before_relaxation": {"source": "a calculated one from the Alexandria database", "space_group": "P6_3/mcm", "cell": {"a": 7.928, "c": 5.652}, "sites": [["Mg", "6g", 0.2554, 0, 0.25], ["Pt", "6g", 0.6163, 0, 0.25], ["In", "4d", "1/3", "2/3", 0]]}}, "values": {"formation_energy_eV_per_atom": -0.628, "energy_above_hull_meV_per_atom": 121, "cohesive_energy_eV_per_atom": 4.0, "band_gap_eV": 0.0, "states_at_fermi_level_per_eV_per_atom": 0.35, "unenhanced_sommerfeld_coefficient_mJ_per_K2_per_mol_of_atoms": 0.82, "density_g_per_cm3": 9.81, "volume_Å3_per_atom": 18.79, "magnetic_order": "none", "formation_energy_with_spin_orbit_eV_per_atom": -0.59, "band_gap_with_spin_orbit_eV": 0.0, "states_at_fermi_level_with_spin_orbit_per_eV_per_atom": 0.37, "dimensions_of_bonding": 3, "is_polar": false, "nearest_neighbours_Å": {"Mg–Pt": 2.67, "In–In": 2.81}, "neighbours": {"Mg": "5 Pt (2 at 2.67, 1 at 2.82 and 2 at 2.98 Å), 4 In at 3.28 Å and 6 Mg (4 at 3.46 and 2 at 3.50 Å)", "Pt": "5 Mg (2 at 2.67, 1 at 2.82 and 2 at 2.98 Å) and 4 In at 2.82 Å", "In": "2 In at 2.81 Å, 6 Pt at 2.82 Å and 6 Mg at 3.28 Å"}, "shortest_distances_of_other_pairs_Å": {"Pt–Pt": 3.35}, "lowest_mixture_of_other_formulas": [{"formula": "MgPt", "space_group": "P4/mmm", "share_of_atoms": 0.41, "formation_energy_eV_per_atom": -0.912, "structure_is_by_analogy": true}, {"formula": "Mg7Pt4In5", "space_group": "P-6m2", "share_of_atoms": 0.32, "formation_energy_eV_per_atom": -0.631, "structure_is_from": "our own calculations"}, {"formula": "MgPt3In5", "space_group": "C2/c", "share_of_atoms": 0.27, "formation_energy_eV_per_atom": -0.642, "structure_is_from": "Alexandria"}], "energy_above_that_mixture_meV_per_atom": 121}, "notes_on_the_results": {"notes": ["No lower state came from starting with parallel spins."]}, "run_times": {"relaxation_and_ground_state": ["The learned potential PET-MAD, first guess at the structure, which DFT may not use (16 atoms): 17 s on 4 vCPUs (Intel Xeon).", "Our DFT code, r²SCAN single point, 5 runs (16 atoms): from 24 s (175 k-points, light settings) to 53 s (441 k-points) on 4 vCPUs (Intel Xeon), summing to 3.1 min.", "Our DFT code, r²SCAN relaxation, 2 runs (16 atoms): 14 s (175 k-points, 5 steps) and 32 s (441 k-points, 4 steps) on 16 vCPUs (Intel Xeon).", "Our DFT code, r²SCAN single point with band energies (16 atoms, 175 k-points, bands at 96 k-points): 20 s on 16 vCPUs (Intel Xeon).", "Our DFT code, r²SCAN single point with density of states (16 atoms, 80 k-points, 640-point k-mesh for the density of states): 9 s on 16 vCPUs (AMD EPYC).", "Our DFT code, r²SCAN+SOC single point with density of states (16 atoms, 80 k-points, 640-point k-mesh for the density of states): 45 s on 16 vCPUs (Intel Xeon).", "Together these used 46 vCPU-minutes."]}}